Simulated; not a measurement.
{"property": "adsorption energy", "adsorbate": "EtCOOH", "adsorbate_name": "propionic acid", "adsorbate_formula": "C3H6O2", "surface": "Ru(0001), with a quarter layer of O in hcp hollows (2×2)", "series": ["Adsorption of the carboxylic acids, RCOOH, on Ru(0001), with a quarter layer of O in hcp hollows (2×2), changing the group R", "Adsorption of ethyl compounds, EtX, on Ru(0001), with a quarter layer of O in hcp hollows (2×2), changing the head group X", "Adsorption of EtCOOH on metals with adsorbed O, changing the metal, with its usual cover of O", "Adsorption of EtCOOH on the metals, nitrides and oxides that meet in selective deposition, changing the surface", "Adsorption of EtCOOH on Ru(0001), changing how the surface is ended"], "definition": "The energy of the slab with one adsorbate, less those of the relaxed clean slab and the free adsorbate, so that a negative one means binding. It has no zero-point, thermal or spin–orbit term.", "method": "Plane-wave PAW DFT, with a dipole correction and Gaussian smearing of 0.2 eV, extrapolated to none. r²SCAN+rVV10 relaxed the slabs at a cutoff of 570 eV with a shifted 2×2 mesh, and their energies are single points with a shifted 3×3 mesh. rev-vdW-DF2 and vdW-DF2 each relaxed the lowest structure and its references again, with no search of its own (so a looser form may be lower in it) and with the slab scaled to its own lattice, at 510 eV (570 for vdW-DF2). The free adsorbate is in a box, at Γ with 0.01 eV of smearing, relaxed from a conformer that the learned potential OrbMol chose. The DFT code's cutoffs are the middle of a smooth edge, and its single points have its search for lower electronic states. The slab's runs have no spin.", "slab": "The slab was cut from the bulk crystal, with 4 atomic layers. The lowest 2 are held at the bulk's places. Its cell has 64 Ru and 4 O, and one adsorbate on one side, which is 0.99 per nm².", "search": "The learned potential PET-MAD with D3 and another learned potential proposed poses from 240 starts and 48 further moves. DFT took a few steps in 10 trials, and went on to relax 3. The search was for the whole molecule, and didn't look for its reactions, whose products may lie much lower. Starts were put in contact, so a barrier may lie between the gas and a structure here.", "known_errors": "This sort of face wasn't checked against measurements. On others r²SCAN+rVV10 mostly bound small adsorbates too strongly, with mean errors of 23% for atoms, radicals and CO on bare metals, 31% for other molecules there and 41% on bare conducting compounds. Against the RPA on its own structures, on Cu, Ru, Mo and TiN, r²SCAN+rVV10 bound molecules more strongly by 0.42 eV on average (44%, in 38 cases), and atoms and radicals by 0.45 eV (12%, in 17). rev-vdW-DF2 did so by 21% and 13%. In 70 random cases, two searches that were at least as thorough as this one differed by over 0.05 eV in five (by up to 1.2 eV, or about 50%), and in a sixth only one of them found a minimum with the molecule whole. So a lower structure is missed in a few per cent or more. In 25 cases, 1.3 to 2 times the area moved the energy by 0.02 eV on average (1%), and 0.19 at most. On ten metallic faces two more held layers moved CO's and O's energies by 0.06 eV on average (2%), and by 0.13 at most.", "adsorption_energy_eV": {"r²SCAN+rVV10": -1.48, "rev-vdW-DF2": -1.26, "vdW-DF2": -1.05}, "agreement": "The 3 functionals agree on the sign. They span 0.43 eV, or 29% of r²SCAN+rVV10's value.", "log10_of_the_desorption_rate_per_s": {"about": "Only an estimate, which takes the binding energy for the barrier. Its prefactor of 1e16 per second is assumed, and could be off by two or three powers of ten. Each 0.1 eV of error in the energy is about another, and r²SCAN+rVV10 mostly binds too strongly, so the true rate is probably higher, and may lie outside the range. A reaction may come first.", "150 °C": {"r²SCAN+rVV10": -2, "range_over_the_functionals": [-2, 3]}, "300 °C": {"r²SCAN+rVV10": 3, "range_over_the_functionals": [3, 7]}}, "in_r²SCAN+rVV10": {"geometry": {"about": "A bond here is a distance within 0.4 Å of the sum of two covalent radii, or 0.3 Å with H.", "binding": "1 of its O is bonded to 1 Ru of the surface. It donates 1 hydrogen bond.", "bonds_to_the_surface": {"adsorbate O (which had bonds to 1 C) to surface Ru": {"ang": [2.12], "bond_index_ICOBI": [0.26]}}, "hydrogen_bonds_ang": [{"adsorbate O–H···O": 1.62}], "height_of_its_lowest_O_over_the_outermost_O_ang": 0.91, "its_most_changed_bonds_free_and_adsorbed_ang": {"C–O": [[1.356, 1.306], [1.204, 1.234]], "O–H": [[0.968, 1.003]]}, "largest_move_in_the_slab_but_for_H_ang": {"O": 0.06}, "shortest_distance_to_its_periodic_images_ang": 6.69}, "parts_of_the_energy_eV": {"straining_the_slab": 0.05, "straining_the_adsorbate": 0.16, "joining_the_two_in_those_shapes": -1.69}, "rVV10's_term_within_the_whole_eV": -0.39, "bader_charges_e": {"net_on_the_adsorbate's_atoms": 0.04, "at_its_closest_bonds_before_and_after": {"adsorbate O (which had bonds to 1 C)": [-1.23, -1.24], "surface Ru": [-0.01, 0.19]}}, "dipole_of_the_free_adsorbate_debye": 1.65, "work_function_clean_and_covered_eV": [5.29, 4.37], "d_band_centre_of_the_clean_site_from_the_fermi_level_eV": {"Ru": -1.64}, "other_relaxed_structures": [{"binding": "1 of its O is bonded to 1 Ru of the surface. It donates 1 hydrogen bond.", "closest_bonds": ["adsorbate O (which had bonds to 1 C) to surface Ru, 2.13 Å"], "energy_from_the_same_zero_eV": -1.37}], "structure": {"about": "In Å, from the slab's nearest atom, with z along the outward normal.", "cell_ang": [[10.788, 0.0, 0.0], [-5.394, 9.343, 0.0], [0.0, 0.0, 28.0]], "adsorbate": ["C -4.32 2.68 2.94", "C -3.03 1.92 3.22", "C -2.34 1.44 1.98", "O -2.85 1.66 0.87", "O -1.22 0.81 2.18", "H -4.77 3.00 3.87", "H -4.13 3.56 2.32", "H -5.03 2.05 2.40", "H -2.30 2.53 3.76", "H -3.20 1.04 3.85", "H -0.78 0.51 1.33"], "nearest_atoms_of_the_slab": ["O 0.00 0.00 0.00", "Ru -2.67 1.54 -1.24", "Ru 0.04 1.64 -1.20", "Ru -1.40 -0.85 -1.20", "O -2.67 4.65 -0.05", "O -5.36 -0.01 -0.05", "Ru -4.11 3.85 -1.19", "Ru -5.39 1.63 -1.19", "Ru -1.23 3.84 -1.19", "Ru -3.94 -0.85 -1.18", "Ru 1.45 -0.84 -1.17"]}}, "as_the_other_functionals_relaxed_it": {"rev-vdW-DF2": {"lattice_longer_by_percent": 0.5, "bond_from_its_O_to_Ru_ang": 2.12}, "vdW-DF2": {"lattice_longer_by_percent": 3.6, "bond_from_its_O_to_Ru_ang": 2.23}}, "orbital_levels_from_the_vacuum_eV": {"about": "An empty level within 1.2 eV of the vacuum is left out.", "r²SCAN+rVV10": {"free_adsorbate": {"highest_filled": -6.78}}}, "runs_below": "They are those on the slab with its adsorbate, and any that ran out of memory. The references' had like inputs, and are left out with their warnings. The first steps were stopped after six on purpose, which the DFT code can call a failure.", "run_times": ["relaxations with a learned potential, and not DFT (79 atoms): 25 s on one shared H100.", "search for poses with the learned potential PET-MAD-S 1.6.0 and D3 (79 atoms): 1,343 s on 16 vCPUs (AMD EPYC).", "r²SCAN+rVV10 first steps from several poses in the DFT code, 3 runs (79 atoms): 485 to 1,081 s each on 8 vCPUs (AMD EPYC).", "r²SCAN+rVV10 relaxation, 3 runs (79 atoms): 110 to 753 s each on 8 vCPUs (AMD EPYC).", "r²SCAN+rVV10 single point, 2 runs (79 atoms): 435 to 901 s each on 8 vCPUs (AMD EPYC).", "rev-vdW-DF2 relaxation (79 atoms): 693 s on 8 vCPUs (AMD EPYC).", "rev-vdW-DF2 single point (79 atoms): 141 s on 8 vCPUs (AMD EPYC).", "vdW-DF2 relaxation (79 atoms): 736 s on 8 vCPUs (AMD EPYC).", "vdW-DF2 single point (79 atoms): 151 s on 8 vCPUs (AMD EPYC)."]}